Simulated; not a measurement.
{"formula": "Sc6VO12", "space_group": "R-3", "property": "surface energy and work function", "of": {"face": "(1 4 -5 0)", "termination": "2 O, with Sc6VO8 at 0.36 Å beneath it as cut"}, "method": {"name": "r²SCAN on a slab", "program": "dft", "known_error": "In our r²SCAN tests on four faces of Fe and Ni, work functions were 0.25 to 1.0 eV too low, and Fe's mean surface energy matched measurement; other magnets' are untested."}, "notes": ["The slab was started in the crystal's magnetic order, and no other was tried at the face.", "The surface stress is rough: in our test on one face of a metal, it went from 0.8 to 1.9 N/m with the mesh and the thickness.", "The cut breaks 16.5 Sc–O (2.03 to 2.54 Å) and 3.3 V–O (1.88 Å) bonds per nm², for the two new faces together.", "The slab is bare and stoichiometric. A learned potential (PET-OMat) chose its cut and starting positions, from which r²SCAN relaxed it, with its middle held. A reconstruction may have been missed, and no other thickness was tried.", "The remaining notes are on the crystal's structure and ground state.", "r²SCAN can give a metal moments that are too large, or that the real one lacks, and can choose the wrong order."], "caution": "Some of these results are doubtful; see the notes after them.", "structure": {"cell": {"a": 9.141, "c": 8.687}, "sites": [["Sc", "18f", 0.04, 0.2554, 0.6435], ["V", "3a", 0, 0, 0], ["O", "18f", 0.0281, 0.2186, 0.3966], ["O", "18f", 0.0325, 0.1872, 0.8836]], "relaxed_in": "r²SCAN", "starting_structure": "a calculated one from the Alexandria database", "slab": {"atoms": 114, "thickness_A": 10.4, "surface_cell": {"a": 8.69, "b": 14.26, "gamma": 101.7}}}, "values": {"surface_energy_J_per_m2": 1.01, "work_function_eV": null, "tensile_surface_stress_averaged_over_directions_N_per_m": 1.8, "outer_atoms_move_out_from_slab_middle_A": {"O": {"least": -0.16, "greatest": 0.03}}}, "ground_state": {"method": "r²SCAN", "program": "dft", "energy_above_hull_meV_per_atom": 100, "magnetic_order": "ferromagnetic"}, "notes_on_the_results": {"notes": ["The crystal has next to no gap, but the slab has one of 0.83 eV, and its Fermi level is taken at the middle of that. So its levels are unreliable, and aren't given as values.", "By its gap, even the slab's middle seems to have lost the crystal's carriers. So the surface energy and stress may depend on the slab's thickness, and needn't be a thick crystal's.", "The remaining notes are on the crystal's structure and ground state.", "The ground state's Fermi level lies about 0.2 eV below a gap of about 2.1 eV, with 1 hole between them for every 19 atoms. The crystal's carriers and moments are those of holes in its anions' p bands. A functional without exact exchange spreads such holes too far, and so can a hybrid on the same symmetric structure. A real crystal would probably trap them, on single anions or in bonds between two, and not be a magnetic metal."]}, "run_times": {"this_property": ["The learned potential PET-OMat, first guess at the structure, which DFT may not use (19 atoms): 10 s on 4 vCPUs (Intel Xeon).", "The learned potential PET-OMat, screening and relaxations of candidate slabs, 6 runs: from 9 s (at most 96 atoms) to 8.8 min (at most 96 atoms, 12 faces) on 16 vCPUs (AMD EPYC), summing to 18 min.", "r²SCAN relaxation in a fixed cell (76 atoms, 16 k-points, spin-polarised, cell with vacuum, 11 steps): 4.6 min on 16 vCPUs (AMD EPYC).", "r²SCAN single point (76 atoms, 36 k-points, spin-polarised, cell with vacuum): 4 s on one H100 GPU.", "r²SCAN single point (19 atoms, 828 k-points, spin-polarised): 94 s on 16 vCPUs (AMD EPYC).", "r²SCAN relaxation in a fixed cell, 2 runs (114 atoms, spin-polarised, cell with vacuum): 9.9 min (12 k-points, 11 steps) and 13 min (15 k-points, 18 steps) on 16 vCPUs (AMD EPYC).", "r²SCAN single point, 4 runs (spin-polarised): from 99 s (19 atoms, 999 k-points) to 6.4 min (114 atoms, 27 k-points, cell with vacuum) on 16 vCPUs (AMD EPYC), summing to 17 min.", "r²SCAN single point with band energies (114 atoms, 28 k-points, bands at 17 k-points, spin-polarised, cell with vacuum): 7.0 min on 16 vCPUs (AMD EPYC).", "Together these used 19 vCPU-hours and 4 s of an H100.", "These runs were for 3 cuts of its faces together."]}}